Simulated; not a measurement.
{"formula": "Cu2MgSiS4", "space_group": "Pmn2_1", "property": "dielectric response", "method": {"name": "r²SCAN perturbation theory, at 0 K", "program": "dft", "known_error": "In our tests against measurements, in r²SCAN, electronic permittivities over 5, in transition metals' compounds, were typically 16% too high (12 crystals), and static ones under 20 in those compounds were 13% off (10, mostly measured at room temperature)."}, "notes": ["Our six compounds of Cu had electronic permittivities 15 to 38% too high.", "The indices and the reflectance, at normal incidence, hold well below the gap and above the vibrations, and the polarisability is by Clausius and Mossotti's relation. A single permittivity is a mean over directions, and the single index and the reflectance follow from the mean electronic permittivity. The principal indices are listed lowest first, and the birefringence is their spread.", "Tensors have x along a and y in the plane of a and b, and a Born tensor is that of the atom at its site's listed position, with a row for each direction of the field. An element's sites are numbered in the structure's order.", "The listed frequencies are harmonic, at Γ and transverse, with each degenerate set given once. Stability away from Γ wasn't calculated.", "The static permittivity is for a cell that keeps its shape, so it leaves out any part from a piezoelectric strain.", "The remaining notes are on the crystal's structure and ground state.", "r²SCAN puts Cu's and Ag's filled d levels too high, so such a compound's gap is typically 0.6 to 1.1 eV too narrow, and can close."], "values": {"static_permittivity": 8.03, "electronic_permittivity": 6.03, "ionic_permittivity": 2.01, "refractive_index": 2.45, "principal_refractive_indices": [2.405, 2.473, 2.486], "birefringence": 0.081, "reflectance_below_the_gap": 0.177, "electronic_polarisability_Å3_per_formula_unit": 22.3, "static_permittivity_tensor": [[8.04, 0, 0], [0, 7.79, 0], [0, 0, 8.28]], "electronic_permittivity_tensor": [[5.78, 0, 0], [0, 6.11, 0], [0, 0, 6.18]], "born_charges_e": [{"site": "Cu", "mean": 0.61, "tensor": [[0.62, -0.07, -0.04], [-0.03, 0.59, -0.04], [0.03, 0.06, 0.63]]}, {"site": "Mg", "mean": 2.15, "tensor": [[2.25, 0, 0], [0, 2.0, 0.1], [0, -0.16, 2.2]]}, {"site": "Si", "mean": 2.89, "tensor": [[2.64, 0, 0], [0, 3.04, 0.06], [0, -0.38, 3.0]]}, {"site": "S1", "mean": -1.65, "tensor": [[-1.0, 0, 0], [0, -2.18, -0.54], [0, -0.29, -1.77]]}, {"site": "S2", "mean": -1.56, "tensor": [[-0.98, 0, 0], [0, -1.35, -0.01], [0, 0.37, -2.34]]}, {"site": "S3", "mean": -1.53, "tensor": [[-2.07, -0.25, 0.17], [-0.25, -1.34, 0.21], [0.27, 0.26, -1.17]]}], "infrared_active_frequencies_cm-1": [78, 84, 90, 99, 103, 106, 118, 133, 140, 149, 152, 189, 198, 216, 224, 231, 266, 269, 274, 278, 295, 306, 311, 323, 338, 349, 354, 354, 387, 392, 493, 496, 499, 513, 516], "permittivity_that_each_adds": [0.01, 0.02, 0.05, 0.0, 0.0, 0.0, 0.0, 0.0, 0.0, 0.0, 0.02, 0.0, 0.1, 0.15, 0.12, 0.0, 0.0, 0.01, 0.05, 0.02, 0.13, 0.0, 0.02, 0.27, 0.02, 0.18, 0.0, 0.11, 0.0, 0.05, 0.2, 0.24, 0.01, 0.0, 0.23], "other_optical_frequencies_cm-1": [62, 82, 87, 108, 222, 240, 285, 306, 324, 506], "highest_polar_longitudinal_frequency_cm-1": 547}, "structure": {"cell": {"a": 7.543, "b": 6.405, "c": 6.17}, "sites": [["Cu", "4b", 0.2479, 0.1767, 0], ["Mg", "2a", 0, 0.3438, 0.4894], ["Si", "2a", 0, 0.6782, 0.9919], ["S", "2a", 0, 0.3589, 0.8887], ["S", "2a", 0, 0.6953, 0.3389], ["S", "4b", 0.2284, 0.8381, 0.8691]], "relaxed_in": "r²SCAN", "starting_structure": "a measured one from the Crystallography Open Database"}, "ground_state": {"method": "r²SCAN", "program": "dft", "energy_above_hull_meV_per_atom": 2, "magnetic_order": "none"}, "notes_on_the_results": {"notes": ["Of the 2.01 that the ions add to the mean permittivity, 0.27 comes from the vibration at 323 cm⁻¹ (kinetic energy 53% Mg and 47% S), 0.24 from that at 496 cm⁻¹ (59% Si and 41% S) and 0.23 from that at 516 cm⁻¹ (62% Si and 38% S). The lowest vibration that adds 0.1 or more is at 216 cm⁻¹ (57% S, 22% Cu and 13% Mg), and adds 0.15. The polar vibrations' mean frequency, weighted by what each adds and taken over inverse squares, is 310 cm⁻¹. That leaves out those under 152 cm⁻¹, which together add only 0.09.", "The lowest optical vibration's kinetic energy is 78% Cu and 22% S, and the highest one's 62% Si and 38% S."]}, "run_times": {"this_property": ["r²SCAN DFPT Γ-point phonons, permittivity and Born charges with their ground state (16 atoms, 54 k-points, 360-point k-mesh for the field's response in a reduced basis): 7.5 min on 16 vCPUs (AMD EPYC)."]}}